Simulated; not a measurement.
{"formula": "Re2Al", "space_group": "I4/mmm", "property": "plasma frequency and Fermi velocity", "method": {"name": "r²SCAN", "program": "The DFT code and BoltzTraP2 26.3.1", "known_error": "In our tests on 28 metals, its plasma frequencies missed the measured ones by 13% in the median and were mostly too high, most of all in the magnets Fe and FeSn, at 1.7 and 2.6 times the measured."}, "notes": ["BoltzTraP2 interpolated the bands from 525 irreducible k-points. The sums over the Fermi surface are at 300 K, without spin–orbit coupling. The plasma frequency is Drude's, unscreened. All electrons are taken to have one mean free path λ, which isn't calculated. Correlations that make electrons heavier are left out."], "values": {"plasma_frequency_eV": 4.86, "rms_fermi_velocity_1e5_m_per_s": 5.27, "resistivity_times_mean_free_path_1e-16_ohm_m2": 12.0, "lowest_plasma_frequency_eV": 4.37, "highest_plasma_frequency_eV": 5.09, "resistivity_times_mean_free_path_along_best_axis_1e-16_ohm_m2": 11.3, "resistivity_times_mean_free_path_along_worst_axis_1e-16_ohm_m2": 13.8}, "structure": {"cell": {"a": 2.984, "c": 9.564}, "sites": [["Re", "4e", 0, 0, 0.3307], ["Al", "2a", 0, 0, 0]], "relaxed_in": "r²SCAN", "starting_structure": "a calculated one from the Materials Project"}, "ground_state": {"method": "r²SCAN", "program": "dft", "energy_above_hull_meV_per_atom": 0, "magnetic_order": "none"}, "notes_on_the_results": {"notes": ["The plasma frequency is 5.09 eV in the ab plane and 4.37 along c, with a root mean square of 4.86. On their own k-mesh, these sums have 0.46 states per eV and atom at the Fermi level.", "The resistivity times λ is 11.3 × 10⁻¹⁶ Ω m² in the ab plane and 13.8 along c, with a harmonic mean of 12.0."]}, "run_times": {"this_property": ["r²SCAN single point with band energies, 3 runs (3 atoms, 1,125 k-points): from 6 s (bands at 161 k-points) to 9 s (bands at 320 k-points) on 4 vCPUs (AMD EPYC), summing to 23 s.", "BoltzTraP2, band interpolation and Boltzmann transport, 2 runs (3 atoms, 3 bands): 7 s (161 irreducible k-points) and 9 s (525 irreducible k-points) on 4 vCPUs (Intel Xeon).", "Together these used 2.6 vCPU-minutes."]}}